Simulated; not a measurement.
{"formula": "KMgTiCl6", "space_group": "C2/c", "property": "effective masses", "method": {"name": "r²SCAN+U+rVV10 without spin–orbit coupling or phonons, as the bare bands' conductivity masses, averaged over each edge's carriers at 300 K", "program": "The DFT code and BoltzTraP2 26.3.1"}, "notes": ["A carrier's mass is the harmonic mean over directions.", "The distance to the next band is the least at one k-point, among the states within 0.1 eV of the edge.", "A density-of-states mass is that of one band with both spins which would hold as many carriers.", "The moments are held in their order, which a real crystal may have lost at 300 K. Another order, even of nearly the same energy, can halve or double a heavy mass.", "Values are capped at 50 mₑ. A heavier mass is only rough, and the interpolation's noise can make it far too light.", "These masses can depend strongly on the U, and with the same U two codes differed by a quarter in one of our tests. Real carriers in such a crystal may hop as small polarons, which are left out.", "Coordinates of k are in the reciprocal axes of the conventional cell.", "The remaining notes are on the crystal's structure and ground state.", "The crystal's structure is within 0.1 Å of space group P-31c.", "In our tests on five chlorides and bromides, the gap in r²SCAN with a U was up to 1.5 eV too narrow.", "r²SCAN+U+rVV10 can choose the wrong magnetic order, or give one to a crystal that really has none.", "A U can give moments to a compound with one d electron that really has none, as it does the metal SrVO₃, and VO₂, whose ions really pair.", "With a U, an order of the d orbitals can distort a crystal far more than it really does."], "caution": "Some of these results are doubtful; see the notes after them.", "structure": {"cell": {"a": 6.419, "b": 11.102, "c": 13.423, "beta": 90.18}, "sites": [["K", "4a", 0, 0, 0], ["Mg", "4e", 0, 0.3298, 0.25], ["Ti", "4e", 0, 0.6657, 0.25], ["Cl", "8f", 0.1297, 0.4985, 0.8536], ["Cl", "8f", 0.1789, 0.1876, 0.8539], ["Cl", "8f", 0.1903, 0.184, 0.3558]], "relaxed_in": "r²SCAN+U+rVV10 (U = 1.4 eV on Ti)", "starting_structure": "a calculated one from the Alexandria database"}, "values": {"electron_mass_mₑ": 18, "electron_masses_by_direction_mₑ": {"at 4° from the normal to the bc plane": 7.5, "at 4° from c": 43, "along b": "over 50"}, "electron_density_of_states_mass_mₑ": 10, "effective_density_of_conduction_states_at_300_K_per_cm3": 8e+20, "conduction_bottom_at": "near k = (0.49, 0.04, 0.39)", "distance_to_the_next_conduction_band_of_its_spin_eV": 0.0, "distance_to_the_conduction_bottom_of_the_other_spin_eV": 0.65, "hole_mass_mₑ": 9.0, "hole_masses_by_direction_mₑ": {"at 6° from a": 3.7, "at 6° from the normal to the ab plane": 17, "along b": "over 50"}, "hole_density_of_states_mass_mₑ": 7.0, "effective_density_of_valence_states_at_300_K_per_cm3": 4.7e+20, "valence_top_at": "near k = (0.49, 0.04, 0.39)", "distance_to_the_next_valence_band_of_its_spin_eV": 0.0, "distance_to_the_valence_top_of_the_other_spin_eV": 1.83}, "ground_state": {"method": "r²SCAN+U+rVV10", "program": "dft", "energy_above_hull_meV_per_atom": 3, "magnetic_order": "ferromagnetic", "kind_of_order_is_decided_in_this_method": false}, "notes_on_the_results": {"notes": ["Electrons, whose edge lies at a point near k = (0.49, 0.04, 0.39): 7.46 mₑ at 4° from the normal to the bc plane, 43.2 at 4° from c and 130 along b, with a harmonic mean of 18.2. Their density-of-states mass, that of one band with both spins which would hold as many carriers as all their valleys do, is 10.0 mₑ. At the edge's own wavevector, the next band of its spin lies 0.05 eV higher. Among the states within 0.1 eV of the edge, that vertical distance falls to zero. The other spin's edge lies about 0.65 eV higher.", "Holes, whose edge lies at a point near k = (0.49, 0.04, 0.39): 3.74 mₑ at 6° from a, 17.4 at 6° from the normal to the ab plane and 140 along b, with a harmonic mean of 9.04. Their density-of-states mass, that of one band with both spins which would hold as many carriers as all their valleys do, is 7.02 mₑ. At the edge's own wavevector, the next band of its spin lies 0.06 eV lower. Among the states within 0.1 eV of the edge, that vertical distance falls to zero. The other spin's edge lies about 1.83 eV lower.", "The remaining notes are on the crystal's structure and ground state.", "The crystal's relaxation began in space group P-31c with 18 atoms in the primitive cell, and didn't keep that symmetry.", "The magnetic order is undecided, since the lowest states are too close to rank with confidence."], "on_the_method": {"known_error": "We have no test on magnets or on bands as narrow as its electrons' and holes', whose masses depend strongly on the functional and the U, and whose real carriers often hop as small polarons."}}, "run_times": {"this_property": ["r²SCAN+U+rVV10 single point with band energies, 5 runs (18 atoms, 96 k-points, spin-polarised): from 20 s (bands at 2 k-points) to 2.3 min (bands at 320 k-points) on 16 vCPUs, summing to 5.0 min.", "BoltzTraP2, band interpolation and Boltzmann transport (18 atoms, 6 bands, 231 irreducible k-points): 4 s on 4 vCPUs (AMD EPYC).", "Together these used 79 vCPU-minutes."]}}